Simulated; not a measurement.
{"formula": "Zr2Ti5Co2Ni", "space_group": "P4/mbm", "property": "relaxed structure and formation energy", "method": {"name": "r²SCAN", "program": "dft", "known_error": "On magnetic metals in our tests, it missed measured formation enthalpies by 0.08 eV per atom and volumes by 2% on average. Its competing phases and elements may have used any of our builds. Put on one zero, their energies agreed within 0.13 meV per atom in nine of ten, but about one magnetic run in fifty ended in another state."}, "notes": ["A learned potential took the relaxation's first steps, and DFT finished it. No distortion of lower symmetry was looked for, except any that an order of spins or orbitals brings, so the crystal may be unstable against one.", "The hull is built from a list of measured and predicted phases of these elements, in the same method. Most of those were relaxed by a learned potential and then loosely by DFT, which in a few left the potential's cell as it was.", "In our tests the cohesive energies of 22 transition metals missed by 0.4 eV per atom on average, and a compound carries its elements' errors in proportion.", "The states at the Fermi level are averaged over about 0.1 eV.", "A label such as Ti1 counts that element's sites, in the structure's order.", "Our list of phases has no other structure of this formula, so none was compared.", "r²SCAN puts the magnetic metals Cr, Fe and Co too low in energy beside many of their compounds, so one that has been made can seem unstable, most of all where that element is among its competing phases. In our tests, the formation energies of CoSb, Co₂P, Zr₂Co, HfCo₂, FeGe, FeSi and Cr₃Si lay about 0.1 to 0.2 eV per atom above measured ones, but those of Pt's alloys with Cr or Fe (CrPt₃, FePt, FePt₃ and Fe₃Pt) lay about as far below."], "caution": "Some of these results are doubtful; see the notes after them.", "structure": {"cell": {"a": 10.338, "c": 3.018}, "sites": [["Zr", "4g", 0.1777, 0.6777, 0], ["Ti", "2c", 0, 0.5, 0.5], ["Ti", "8j", 0.0563, 0.1995, 0.5], ["Co", "4g", 0.3696, 0.8696, 0], ["Ni", "2a", 0, 0, 0]], "relaxed_in": "r²SCAN", "before_relaxation": {"source": "a calculated one from the Alexandria database", "space_group": "P4/mbm", "cell": {"a": 10.353, "c": 3.04}, "sites": [["Zr", "4g", 0.1773, 0.6773, 0], ["Ti", "2c", 0, 0.5, 0.5], ["Ti", "8j", 0.0561, 0.2001, 0.5], ["Co", "4g", 0.3698, 0.8698, 0], ["Ni", "2a", 0, 0, 0]]}}, "values": {"formation_energy_eV_per_atom": -0.202, "energy_above_hull_meV_per_atom": 55, "cohesive_energy_eV_per_atom": 5.09, "band_gap_eV": 0.0, "states_at_fermi_level_per_eV_per_atom": 0.96, "unenhanced_sommerfeld_coefficient_mJ_per_K2_per_mol_of_atoms": 2.26, "density_g_per_cm3": 6.16, "volume_Å3_per_atom": 16.13, "magnetic_order": "ferrimagnetic", "kind_of_order_is_decided_in_this_method": false, "net_moment_μB_per_formula_unit": 1.54, "dimensions_of_bonding": 3, "is_polar": false, "nearest_neighbours_Å": {"Ti–Co": 2.43, "Ti–Ni": 2.62, "Zr–Co": 2.81}, "neighbours": {"Zr": "3 Co (1 at 2.81 and 2 at 3.22 Å), 10 Ti (2 at 3.00, 4 at 3.12 and 4 at 3.15 Å) and 2 Zr at 3.02 Å", "Ti1": "4 Co at 2.43 Å, 4 Zr at 3.00 Å and 6 Ti (2 at 3.02 and 4 at 3.16 Å)", "Ti2": "2 Co at 2.44 Å, 2 Ni at 2.62 Å, 5 Ti (2 at 3.02, 2 at 3.03 and 1 at 3.16 Å) and 4 Zr (2 at 3.12 and 2 at 3.15 Å)", "Co": "6 Ti (2 at 2.43 and 4 at 2.44 Å), 3 Zr (1 at 2.81 and 2 at 3.22 Å) and 2 Co at 3.02 Å", "Ni": "8 Ti at 2.62 Å and 2 Ni at 3.02 Å"}, "shortest_distances_of_other_pairs_Å": {"Zr–Ni": 3.81}, "lowest_mixture_of_other_formulas": [{"formula": "TiCo", "space_group": "Pm-3m", "share_of_atoms": 0.4, "formation_energy_eV_per_atom": -0.408, "structure_is_from": "the Materials Project"}, {"formula": "ZrTiNi", "space_group": "Pnma", "share_of_atoms": 0.3, "formation_energy_eV_per_atom": -0.313, "structure_is_by_analogy": true}, {"formula": "Ti", "share_of_atoms": 0.2}, {"formula": "Zr", "share_of_atoms": 0.1}], "energy_above_that_mixture_meV_per_atom": 55}, "notes_on_the_results": {"notes": ["The formation energy is relative to ω-Zr (lower in r²SCAN than its usual form), ω-Ti (lower in r²SCAN than its usual form), ferromagnetic fcc Co (lower in r²SCAN than its usual form) and ferromagnetic fcc Ni.", "The magnetic order is undecided, since the lowest states are too close to rank with confidence. DFT often gives a metal weak moments that the real one lacks, so this one's may not be real."]}, "run_times": {"relaxation_and_ground_state": ["The learned potential PET-OMat, first guess at the structure, which DFT may not use (20 atoms): 8 s on 4 vCPUs (AMD EPYC).", "r²SCAN single point, 10 runs (20 atoms): from 40 s (108 k-points, light settings) to 4.8 min (108 k-points, spin-polarised, light settings) on 4 vCPUs (Intel Xeon), summing to 20 min.", "r²SCAN single point, 53 runs (spin-polarised): from 14 s to 2.9 min (both of those: 20 atoms, 108 k-points, light settings) on 16 vCPUs, summing to 57 min.", "r²SCAN relaxation, 2 runs (spin-polarised): 92 s (20 atoms, 126 k-points, 8 steps) and 5.0 min (40 atoms, 144 k-points, 4 steps) on 16 vCPUs (Intel Xeon).", "r²SCAN single point with band energies (20 atoms, 288 k-points, bands at 102 k-points, spin-polarised): 3.6 min on 16 vCPUs (Intel Xeon).", "Together these used 19 vCPU-hours."]}}